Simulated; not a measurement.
{"material": "amorphous Hf₄₈Nb₂₂La₂₀Ba₁₀ oxide", "nominal_atomic_percent": {"Ba": 3.44, "Hf": 16.49, "La": 6.87, "Nb": 7.56, "O": 65.64}, "how_its_cells_were_made": "The learned potential PET-MAD-S 1.6 cooled 6 melts of about 98 atoms (starting temperature 4300 to 4500 K) at 95 to 99 K/ps, with its pressure corrected to DFT's, to 45% of their starting temperature, and then to 300 K in a few ps. VASP, in r²SCAN+rVV10 without spin, then relaxed each glass's atoms and volume at 0 K. Springs kept the hot anions from pairing. So fast a quench leaves more disorder than a real glass has, and the composition may really crystallise or unmix.", "cells": 6, "density": {"method": "The volume that VASP's r²SCAN+rVV10 gave after the learned potential's quench.", "known_error": "It was 4% from the measured density (root mean square) in 45 oxide glasses and dense films.", "g_per_cm3": 7.11}, "thermal_conductivity": {"method": "Calculated by the harmonic theory of Allen and Feldman, in r²SCAN+rVV10 without spin, by our plane-wave PAW DFT code. That relaxed each cell's atoms again at its volume, to 0.003 eV/Å, and found its force constants by perturbation theory, at 500 eV and Γ. They were interpolated to 4×4×4 wavevectors, with the long-ranged forces of the Born charges. A mode's diffusivity sums its couplings to the others by the heat flux, and we gave that sum's delta function a Gaussian's standard deviation of 0.99 to 1.1 meV, which is four spacings of the lower half of the modes. The modes have Bose–Einstein statistics, and the structure is frozen at every temperature. Anharmonicity, the long free paths of sound waves, any electrons' heat and a film's interfaces are left out.", "known_error": "It usually reads low, and it failed its check on films. For about 55 bulk oxide glasses at room temperature, it gave a median 0.8 of the measured value, and 0.65 to 1.1 for eight in ten. About a quarter of those were measured as diffusivities, which we multiplied by our own heat capacities. For 19 oxide and nitride films the median was 0.8 too, but that range was 0.5 to 1.6, and it predicted the changes between one laboratory's films no better than assuming none. In–Zn and In–Ga–Zn oxides read 0.45 to 0.75, and no oxide of Hf or Zr could be checked. Other temperatures are nearly unchecked, and the cold values can be much lower still, as Si₃N₄'s was at 100 K.", "numerical_tests": "In tests on three to fourteen oxide cells each, other k-points, a higher cutoff or HSE06 moved the value at 300 K by under 2%. Twice the atoms moved Al₂O₃'s by 2%, and SiO₂'s by −1 ± 8%. VASP's force constants, with our own sum, agreed within 3% in two cells.", "cautions": ["Some of these results are doubtful; see the notes after them."], "at_300_k_w_per_m_k": 0.697, "its_standard_error_over_the_cells": 0.01, "by_cell_at_300_k_w_per_m_k": {"1": 0.758, "2": 0.683, "3": 0.675, "4": 0.692, "5": 0.693, "6": 0.682}, "thermal_diffusivity_at_300_k_mm2_per_s": 0.31, "by_temperature_w_per_m_k": {"100 K": 0.372, "150 K": 0.495, "200 K": 0.585, "250 K": 0.65, "300 K": 0.697, "400 K": 0.756, "500 K": 0.789, "600 K": 0.809}, "notes_on_the_results": {"cautions": ["In cells 1, 2 and 6, some interpolated modes away from Γ are imaginary, and are left out."]}}, "minimum_thermal_conductivity": {"method": "Cahill and Pohl's formula, for comparison, with the speeds of sound from Voigt's averages of VASP's r²SCAN+rVV10 elastic constants. For those a learned potential proposed how the ions follow a strain.", "known_error": "For about 75 oxides and nitrides, the value at 300 K was a median 1.0 times the measured one, and 0.7 to 1.6 for eight in ten. Such cells' Young's moduli average about a fifth under the measured ones, so the speeds are probably a tenth low.", "longitudinal_and_transverse_speeds_km_per_s": [4.49, 2.33], "at_300_k_w_per_m_k": 0.8, "at_high_temperature_w_per_m_k": 0.87}, "thermodynamics": {"method": "Our harmonic sums over the same r²SCAN+rVV10 modes of our DFT code, at constant volume.", "known_error": "They weren't checked against measurements. They leave out anharmonicity, expansion, the glass transition and the configurational entropy.", "heat_capacity_j_per_g_k": {"100 K": 0.146, "150 K": 0.209, "200 K": 0.256, "250 K": 0.291, "300 K": 0.316, "400 K": 0.349, "500 K": 0.367, "600 K": 0.378}, "vibrational_entropy_at_300_k_j_per_k_and_mole_of_atoms": 22.3, "zero_point_energy_mev_per_atom": 63.4}, "vibrations": {"method": "Our sums over the same harmonic r²SCAN+rVV10 modes and Allen–Feldman diffusivities of our DFT code, with the cells pooled. A participation ratio is 1 where all atoms share a mode's energy equally.", "known_error": "They weren't checked against measurements. In four cells of various glasses, VASP's wavenumbers agreed within about 5 cm⁻¹ (root mean square). So small a cell describes the lowest band poorly, and overstates a localised mode's participation ratio.", "columns": ["per cent of the modes", "their mean diffusivity in mm²/s", "per cent of the conductivity at 300 K", "their mean participation ratio at Γ", "per cent of the infrared intensity at Γ, by the Born charges of every cell"], "by_wavenumber_per_cm": {"0 to 50": [2.9, 0.673, 7.9, 0.17, 0.2], "50 to 100": [10.2, 0.431, 17.9, 0.24, 1.2], "100 to 150": [10.9, 0.356, 15.6, 0.29, 2.6], "150 to 200": [9.7, 0.281, 10.7, 0.36, 4.9], "200 to 250": [8.5, 0.233, 7.5, 0.38, 6.0], "250 to 300": [7.4, 0.233, 6.2, 0.34, 9.2], "300 to 350": [7.2, 0.263, 6.4, 0.33, 12.5], "350 to 400": [7.0, 0.278, 6.2, 0.32, 11.6], "400 to 450": [6.2, 0.277, 5.1, 0.29, 8.8], "450 to 500": [5.7, 0.254, 3.9, 0.25, 9.1], "500 to 550": [5.4, 0.253, 3.4, 0.23, 8.7], "550 to 600": [4.5, 0.277, 2.9, 0.23, 7.8], "600 to 650": [3.6, 0.31, 2.3, 0.23, 5.9], "650 to 700": [3.0, 0.307, 1.7, 0.23, 3.9], "700 to 750": [2.8, 0.279, 1.3, 0.22, 3.4], "750 to 800": [2.6, 0.197, 0.8, 0.16, 1.9], "800 to 850": [1.6, 0.099, 0.2, 0.09, 1.5], "850 to 900": [1.1, 0.047, 0.1, 0.05, 0.8]}}, "dielectric_response": {"method": "Perturbation theory in r²SCAN+rVV10 by our DFT code, on a shifted 2×2×2 mesh, with the ions' part from the harmonic modes at Γ. One soft mode can dominate that part in a cell, so these are medians over every cell.", "known_error": "These weren't themselves checked against measurements. In 356 oxide cells both constants were a median 2% above those of a method in VASP, whose static constant erred by about 25% against measured oxides. That one was 1.6 to 1.8 times too high for five of nine films with much La or Zr, and only 0.4 to 0.6 of the four highest measured constants, those of Nb₂O₅, SrTa₂O₆, LaLuO₃ and a bismuth borate.", "electronic_dielectric_constant": 4.13, "static_dielectric_constant": 20.3, "mean_born_charges_e": {"Ba": 2.9, "Hf": 4.9, "La": 4.3, "Nb": 5.39, "O": -2.45}}, "run_times": ["r²SCAN+rVV10 relaxation, perturbation theory with a field and Allen–Feldman sums in our DFT code, 6 runs (96 to 99 atoms): 706 to 918 s each on 16 vCPUs (AMD EPYC)."]}